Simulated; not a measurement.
{"formula": "MnMoF6", "space_group": "R-3", "property": "Bader charges", "method": {"name": "r²SCAN+U (U = 1.7 eV on Mn and 2.7 eV on Mo), with Bader's analysis of the density", "program": "our DFT code", "known_error": "In our tests on over 100 crystals, our DFT code's and VASP's mean charges of an element differed by 0.01 e in the median, and by about 0.3 e at most, in perchlorates, where our DFT code's match a calculation with all the electrons."}, "notes": ["A Bader charge is not an oxidation state: in a salt it's usually smaller, and in an alloy it also counts how the atoms share the space.", "Our own script averages the atoms' charges, and gives any maximum of the density on a bond between two like atoms of a non-metal or metalloid to those atoms.", "The remaining notes are on the crystal's structure and ground state.", "The gap in r²SCAN+U may be too narrow, but a U on Mo or W can also open a gap in a crystal that is really a metal.", "r²SCAN+U can choose the wrong magnetic order, or give one to a crystal that really has none."], "structure": {"cell": {"a": 5.188, "c": 14.522}, "sites": [["Mn", "3a", 0, 0, 0], ["Mo", "3b", 0, 0, 0.5], ["F", "18f", 0.0158, 0.3794, 0.2477]], "relaxed_in": "r²SCAN+U (U = 1.7 eV on Mn and 2.7 eV on Mo)", "starting_structure": "a guess, made by putting other elements into another crystal's structure, and relaxing or resizing it with learned potentials"}, "values": {"mean_charges_e": {"Mn": 1.7, "Mo": 2.66, "F": -0.73}, "mean_basin_volumes_Å3": {"Mn": 9.9, "Mo": 10.5, "F": 15.3}}, "ground_state": {"method": "r²SCAN+U", "program": "our DFT code", "energy_above_hull_meV_per_atom": 0, "magnetic_order": "ferrimagnetic"}, "run_times": {"this_property": ["Our DFT code, r²SCAN+U single point with Bader charges (8 atoms, 7×7×7 k-mesh, spin-polarised): 29 s on 4 vCPUs (AMD EPYC)."]}}